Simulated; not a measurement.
{"material": "amorphous SiO₂/largely crystalline HfO₂ with an oxide layer of 75% Be and 25% Ce", "family": "dipole layers between amorphous silica and largely crystalline hafnia", "design": {"dopant": "Be", "codopant": "Ce", "share": 25}, "added_cations_1e14_per_cm2": {"Be": 5.44, "Ce": 1.81}, "method": "Learned potentials made this structure. NEP89 quenched the two films, and PET-MAD relaxed them, and then, with every mass set to 25 u, melted the middle of the stack at 5000 K, held it at 3200 K for 4.5 ps, cooled it to 1400 K in 9 ps and then to 100 K, and relaxed it. r²SCAN at 500 eV (PAW, Γ point, dipole correction) then relaxed it for up to 12 steps, towards 0.12 eV/Å. Atoms tagged 0 stayed where the potentials put them, and those tagged 2 moved as one body. The undoped stacks' and crystalline oxides' values were calculated beforehand in the DFT code, with the same PAW files. A threshold shift is the vacuum step of a blank, which is the same stack with a layer of HfO₂, less this stack's.", "check_against_measurements": "This method missed its check: for six elements, differences between mean shifts were 0.32 V off, where 0.25 was allowed and predicting no change gives 0.44. That supports a large change's direction, and not its size. The other quantities are unchecked. No measured shift was compared for Be. No measured shift was compared for Ce.", "limits": "There is no silicon channel, gate metal or fixed charge, and the layer was put at the interface by hand. The potentials have no explicit long-range electrostatics. PET-MAD's energies favour large dipoles more than r²SCAN's do, so it probably exaggerates differences between layers. The slab's free faces can set its gap. The melt's height is fixed by an assumed volume for each oxide, which the added thickness mostly repeats.", "note": "This is one small glass. Its step scatters from glass to glass by 0.6 to 1.2 V, depending on the layer, so only the mean of many is a prediction. A state's shares are as the DFT code divides it among the atoms, and another division would give other shares.", "zero_of_the_shifts": "The blank only adds HfO₂ to HfO₂, which should shift nothing, yet its vacuum step lies 0.26 ± 0.05 V from that of the stack with no layer, for an unknown cause. So the zero of these shifts is unsure by about that much, and those from the blank were mostly more negative than the measured ones. This layer's mean shift is negative from the blank and positive from the stack with no layer, so the calculation doesn't show which way it moves a threshold.", "threshold_shift_of_all_cells_V": {"mean": -0.1, "standard_error": 0.067, "cells": 124, "mean_from_the_stack_with_no_layer": 0.153}, "r2SCAN": {"vacuum_step_hafnia_less_silica_eV": -1.572, "slab_gap_eV": 1.916, "highest_filled_state_shares": {"O": 0.9, "Si": 0.0, "Hf": 0.01, "Ce": 0.06, "Be": 0.02}, "lowest_empty_state_shares": {"O": 0.03, "Si": 0.0, "Hf": 0.0, "Ce": 0.97, "Be": 0.0}, "threshold_shift_V": -0.282, "largest_force_left_eV_per_angstrom": 0.106, "dopants": {"Be": {"effective_coordination_number": 3.4, "oxygen_bond_angstrom": 1.596, "share_of_its_oxygens_on_Si": 0.47, "share_of_its_oxygens_on_Hf": 0.6}, "Ce": {"effective_coordination_number": 3.54, "oxygen_bond_angstrom": 2.149, "share_of_its_oxygens_on_Si": 0.56, "share_of_its_oxygens_on_Hf": 0.33}}, "Si_O_Si_bridges": 42, "oxygens_on_one_Si": 12, "O_O_bonds": 0}, "structure_from_the_learned_potentials": {"cell_angstrom": [10.5, 10.5, 28.0], "elements": "O O O O O O O O O O Si O O Si O Si O Si Si Si O O Si O Si Si O O O O O O O O O Si Si Si Si O O O O Si Si Si Si O O O O O O Si O Si Si Si O Si Si O O O Si O O O O O O O Hf O O Hf O O O Hf Hf O Hf O Hf Hf Hf Hf O Hf O O Hf O O O Hf Hf Hf O O O O O O O O O O O O Hf Hf O Hf Hf O O O Hf O O Hf O O O O O Hf O O O O O O Hf O O Hf O O O O Hf Ce O O O O O Be Ce Be O O O O Be Be Be Be O", "tags": "000000101001100110010111001110000001011111110011010100101011101010111111111211222211112211212122112222211112221211221211111121212122122122112222111111111111111111", "positions_angstrom": [[5.554, 1.892, 6.239], [6.562, 4.452, 5.73], [10.26, 9.547, 7.676], [0.335, 1.472, 8.795], [4.855, 10.169, 7.603], [3.696, 0.195, 5.262], [10.088, 7.269, 10.164], [0.95, 10.071, 5.349], [8.459, 0.283, 15.411], [6.982, 8.707, 7.704], [5.445, 3.518, 6.533], [3.326, 0.83, 14.483], [1.993, 0.303, 12.119], [2.313, 3.588, 6.166], [0.058, 5.784, 7.942], [3.374, 7.612, 9.568], [1.968, 5.109, 12.973], [0.138, 5.9, 6.327], [1.889, 1.726, 8.398], [4.599, 10.356, 14.126], [4.656, 7.613, 8.508], [1.98, 7.248, 8.84], [9.604, 9.638, 15.264], [8.017, 3.866, 9.901], [2.177, 0.62, 5.723], [10.296, 10.442, 9.005], [10.186, 3.999, 11.8], [2.161, 2.962, 11.663], [7.011, 0.379, 11.66], [8.821, 9.131, 5.646], [3.919, 3.954, 6.075], [5.776, 3.847, 8.123], [0.394, 7.495, 5.977], [2.238, 0.575, 7.331], [6.264, 9.827, 5.463], [5.474, 0.056, 11.293], [7.304, 8.705, 6.091], [3.521, 2.498, 10.8], [0.676, 6.38, 9.329], [1.122, 8.277, 12.01], [8.775, 0.083, 9.554], [6.12, 5.66, 9.959], [3.17, 8.991, 10.41], [1.267, 4.421, 11.696], [7.601, 5.665, 6.173], [6.919, 4.729, 8.927], [8.522, 0.278, 11.151], [4.771, 9.874, 12.579], [7.612, 5.646, 7.795], [3.71, 6.498, 10.67], [9.173, 5.46, 5.726], [8.83, 8.193, 15.039], [2.057, 3.175, 7.714], [10.387, 9.056, 6.133], [9.076, 1.796, 11.501], [5.102, 0.3, 6.119], [4.817, 5.376, 10.865], [5.566, 8.991, 8.469], [1.285, 5.194, 10.268], [1.841, 9.497, 11.215], [8.72, 3.416, 11.36], [7.103, 7.134, 5.636], [7.681, 3.94, 12.525], [1.957, 2.213, 5.3], [10.037, 7.992, 11.675], [1.336, 4.87, 5.816], [5.67, 9.606, 9.972], [9.367, 7.001, 12.686], [4.218, 3.917, 10.472], [0.82, 9.796, 10.005], [2.934, 1.653, 9.575], [4.722, 1.499, 11.213], [5.427, 2.607, 17.566], [10.173, 6.684, 17.099], [8.355, 6.268, 18.918], [1.352, 6.87, 21.205], [6.717, 9.195, 16.623], [10.206, 9.22, 16.788], [8.352, 5.505, 22.681], [10.102, 4.205, 22.31], [4.854, 1.621, 21.208], [4.854, 5.502, 22.677], [10.199, 5.29, 18.512], [8.389, 1.162, 19.118], [1.277, 2.582, 17.318], [8.267, 7.722, 17.048], [6.6, 9.454, 22.307], [6.605, 4.209, 22.308], [8.339, 5.595, 14.753], [6.718, 10.314, 18.574], [6.601, 7.982, 20.915], [4.613, 6.234, 15.258], [1.351, 1.62, 21.209], [1.306, 6.663, 19.092], [1.351, 8.31, 22.73], [8.35, 0.252, 22.685], [4.713, 8.002, 16.596], [10.059, 0.034, 18.627], [10.1, 9.456, 22.308], [3.103, 2.731, 20.924], [10.102, 2.732, 20.922], [8.349, 8.311, 22.727], [4.856, 3.062, 22.734], [1.306, 9.359, 18.903], [2.914, 6.693, 17.05], [4.805, 6.659, 19.123], [9.88, 3.72, 17.299], [4.849, 0.252, 22.68], [10.102, 7.981, 20.918], [3.102, 7.983, 20.918], [3.155, 1.504, 17.228], [8.352, 6.87, 21.203], [3.125, 5.532, 18.653], [0.306, 10.11, 14.343], [4.851, 6.87, 21.203], [3.103, 4.205, 22.31], [1.313, 1.403, 19.079], [1.353, 5.501, 22.678], [9.259, 9.474, 11.789], [6.443, 5.436, 18.595], [7.08, 3.74, 17.768], [6.495, 6.758, 17.105], [1.333, 7.996, 17.457], [2.902, 9.176, 16.958], [8.353, 3.062, 22.735], [8.397, 9.086, 18.603], [10.099, 5.453, 20.722], [6.825, 1.176, 17.026], [8.352, 1.619, 21.21], [4.981, 1.32, 19.083], [1.351, 3.059, 22.738], [3.094, 0.204, 20.723], [10.322, 1.229, 17.027], [3.102, 5.454, 20.724], [10.098, 0.203, 20.725], [3.164, 10.463, 18.555], [4.852, 8.31, 22.731], [6.599, 0.204, 20.724], [8.693, 2.352, 16.201], [4.902, 9.336, 18.443], [1.349, 0.251, 22.682], [6.604, 5.454, 20.72], [6.605, 2.732, 20.921], [3.1, 9.457, 22.308], [3.793, 4.784, 14.271], [5.201, 3.2, 13.414], [5.296, 5.379, 12.396], [4.621, 4.233, 18.412], [5.918, 0.709, 14.626], [4.593, 8.977, 14.95], [8.847, 6.831, 14.082], [1.076, 1.511, 13.665], [5.878, 2.402, 14.589], [1.58, 4.208, 18.47], [9.982, 2.442, 14.644], [7.318, 3.077, 14.964], [2.109, 2.921, 15.452], [6.906, 0.068, 15.745], [3.382, 1.924, 15.649], [6.129, 4.087, 12.642], [7.968, 4.292, 14.162], [4.725, 2.835, 15.739]]}, "structure_after_r2SCAN": {"cell_angstrom": [10.5, 10.5, 28.0], "elements": "O O O O O O O O O O Si O O Si O Si O Si Si Si O O Si O Si Si O O O O O O O O O Si Si Si Si O O O O Si Si Si Si O O O O O O Si O Si Si Si O Si Si O O O Si O O O O O O O Hf O O Hf O O O Hf Hf O Hf O Hf Hf Hf Hf O Hf O O Hf O O O Hf Hf Hf O O O O O O O O O O O O Hf Hf O Hf Hf O O O Hf O O Hf O O O O O Hf O O O O O O Hf O O Hf O O O O Hf Ce O O O O O Be Ce Be O O O O Be Be Be Be O", "tags": "000000101001100110010111001110000001011111110011010100101011101010111111111211222211112211212122112222211112221211221211111121212122122122112222111111111111111111", "positions_angstrom": [[5.554, 1.892, 6.239], [6.562, 4.452, 5.73], [10.26, 9.547, 7.676], [0.335, 1.472, 8.795], [4.855, 10.169, 7.603], [3.696, 0.195, 5.262], [10.085, 7.196, 10.123], [0.95, 10.071, 5.349], [8.536, -0.168, 15.49], [6.982, 8.707, 7.704], [5.445, 3.518, 6.533], [3.388, 0.479, 14.463], [1.998, 0.202, 12.091], [2.313, 3.588, 6.166], [0.058, 5.784, 7.942], [3.408, 7.529, 9.588], [1.936, 4.964, 13.041], [0.138, 5.9, 6.327], [1.889, 1.726, 8.398], [4.656, 10.013, 14.116], [4.656, 7.613, 8.508], [2.02, 7.14, 8.866], [9.764, 9.279, 15.296], [8.0, 3.832, 9.946], [2.177, 0.62, 5.723], [10.296, 10.442, 9.005], [10.21, 3.868, 11.824], [2.225, 2.889, 11.712], [7.01, 0.3, 11.691], [8.821, 9.131, 5.646], [3.919, 3.954, 6.075], [5.776, 3.847, 8.123], [0.394, 7.495, 5.977], [2.238, 0.575, 7.331], [6.264, 9.827, 5.463], [5.482, -0.053, 11.315], [7.304, 8.705, 6.091], [3.543, 2.402, 10.809], [0.699, 6.304, 9.336], [1.09, 8.176, 11.978], [8.775, 0.045, 9.564], [6.13, 5.629, 9.991], [3.165, 8.9, 10.422], [1.276, 4.312, 11.717], [7.601, 5.665, 6.173], [6.919, 4.729, 8.927], [8.511, 0.186, 11.16], [4.816, 9.646, 12.54], [7.612, 5.646, 7.795], [3.754, 6.409, 10.692], [9.173, 5.46, 5.726], [8.994, 7.859, 14.954], [2.057, 3.175, 7.714], [10.387, 9.056, 6.133], [9.062, 1.706, 11.514], [5.102, 0.3, 6.119], [4.839, 5.264, 10.887], [5.566, 8.991, 8.469], [1.28, 5.112, 10.303], [1.821, 9.399, 11.193], [8.726, 3.33, 11.385], [7.103, 7.134, 5.636], [7.739, 3.828, 12.619], [1.957, 2.213, 5.3], [10.009, 7.874, 11.638], [1.336, 4.87, 5.816], [5.695, 9.565, 9.969], [9.353, 6.794, 12.59], [4.258, 3.806, 10.455], [0.81, 9.753, 9.993], [2.93, 1.61, 9.573], [4.691, 1.365, 11.253], [5.391, 1.932, 17.586], [10.232, 6.151, 17.113], [8.437, 5.531, 18.973], [1.454, 6.106, 21.217], [6.765, 8.562, 16.445], [10.49, 8.754, 16.703], [8.454, 4.74, 22.693], [10.204, 3.441, 22.322], [4.957, 0.856, 21.22], [4.957, 4.737, 22.689], [10.295, 4.733, 18.54], [8.462, 0.428, 19.132], [1.328, 1.997, 17.367], [8.284, 6.997, 16.732], [6.702, 8.689, 22.319], [6.707, 3.444, 22.32], [8.353, 5.442, 14.868], [6.837, 9.602, 18.548], [6.703, 7.217, 20.927], [4.695, 5.847, 15.157], [1.453, 0.855, 21.221], [1.421, 6.022, 19.094], [1.453, 7.546, 22.742], [8.452, -0.512, 22.696], [4.797, 7.532, 16.481], [10.148, -0.647, 18.598], [10.202, 8.691, 22.32], [3.205, 1.966, 20.936], [10.204, 1.967, 20.934], [8.451, 7.546, 22.739], [4.958, 2.297, 22.746], [1.41, 8.685, 18.917], [3.032, 6.09, 17.052], [4.927, 5.963, 19.165], [9.931, 3.175, 17.372], [4.951, -0.513, 22.692], [10.204, 7.216, 20.93], [3.204, 7.218, 20.93], [3.281, 0.964, 17.223], [8.454, 6.105, 21.215], [3.239, 4.916, 18.656], [0.373, 9.835, 14.313], [4.953, 6.105, 21.215], [3.205, 3.441, 22.322], [1.451, 0.711, 19.058], [1.455, 4.736, 22.69], [9.218, 9.345, 11.777], [6.548, 4.761, 18.594], [7.141, 3.029, 17.749], [6.545, 6.102, 17.107], [1.44, 7.388, 17.434], [2.984, 8.615, 16.926], [8.455, 2.298, 22.746], [8.505, 8.405, 18.37], [10.202, 4.688, 20.734], [6.827, 0.531, 17.06], [8.454, 0.854, 21.222], [5.023, 0.611, 19.108], [1.454, 2.294, 22.749], [3.197, -0.561, 20.735], [10.31, 0.718, 17.123], [3.204, 4.69, 20.736], [10.2, -0.562, 20.736], [3.245, 9.849, 18.542], [4.954, 7.545, 22.743], [6.701, -0.561, 20.736], [8.647, 1.866, 16.351], [5.004, 8.675, 18.373], [1.451, -0.514, 22.694], [6.706, 4.689, 20.732], [6.707, 1.968, 20.932], [3.203, 8.692, 22.32], [3.783, 4.404, 14.238], [5.324, 2.931, 13.449], [5.292, 5.144, 12.423], [4.712, 3.576, 18.451], [6.004, 0.322, 14.636], [4.607, 8.598, 14.876], [8.902, 6.594, 13.995], [1.076, 1.267, 13.726], [5.967, 2.079, 14.621], [1.678, 3.592, 18.484], [9.994, 2.077, 14.782], [7.418, 2.769, 15.025], [2.149, 2.475, 15.527], [6.968, -0.458, 15.714], [3.445, 1.511, 15.646], [6.177, 3.896, 12.682], [8.004, 4.049, 14.302], [4.787, 2.405, 15.758]]}, "run_times": ["melt and quench of 2 cells with the learned potential PET-MAD, 64 runs (162 atoms): 1,854 to 4,591 s each on 4 vCPUs (AMD EPYC, Intel Xeon).", "r²SCAN relaxation, 128 runs (162 atoms): 320 to 6,192 s each on 16 vCPUs (AMD EPYC, Intel Xeon).", "HSE06 single point, 4 runs (162 atoms): 455 to 1,738 s each on 16 vCPUs (AMD EPYC, Intel Xeon)."]}